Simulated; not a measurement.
{"material": "amorphous Ta₅₂Ba₁₉Ti₁₇Nb₁₂ oxide", "nominal_atomic_percent": {"Ba": 6.07, "Nb": 3.83, "O": 68.05, "Ta": 16.61, "Ti": 5.43}, "how_its_cells_were_made": "The learned potential PET-MAD-S 1.6 cooled 6 melts of about 98 atoms (starting temperature 3800 to 4300 K) at 83 to 95 K/ps, with its pressure corrected to DFT's, to 45% of their starting temperature, and then to 300 K in a few ps. VASP, in r²SCAN+rVV10 without spin, then relaxed each glass's atoms and volume at 0 K. Springs kept the hot anions from pairing. So fast a quench leaves more disorder than a real glass has, and the composition may really crystallise or unmix.", "cell": "Number 2 of 6. One cell's values scatter about the glass's.", "atoms_in_the_cell": {"Ba": 6, "Nb": 3, "O": 68, "Ta": 17, "Ti": 6}, "structure": {"method": "A learned potential's quench, last relaxed in r²SCAN+rVV10 by our DFT code.", "cubic_cell_side_angstrom": 11.131, "positions_angstrom": {"Ba": [[6.46, 10.62, 8.81], [3.54, 8.58, 1.92], [10.66, 7.71, 3.46], [6.05, 4.42, 7.51], [3.4, 8.27, 7.18], [10.29, 3.65, 4.51]], "Nb": [[9.43, 1.87, 1.3], [0.37, 8.45, 9.98], [4.15, 0.61, 6.49]], "O": [[1.69, 3.68, 9.09], [6.63, 2.51, 9.64], [10.38, 5.22, 1.75], [1.41, 9.82, 3.07], [8.01, 8.68, 10.15], [3.95, 3.03, 10.72], [7.29, 10.88, 5.11], [5.31, 9.95, 6.4], [6.13, 2.11, 1.26], [9.15, 1.31, 4.84], [4.28, 0.61, 2.56], [4.2, 6.01, 1.24], [5.52, 7.56, 3.46], [10.37, 9.88, 9.98], [10.59, 2.28, 8.5], [10.58, 5.19, 7.61], [6.54, 2.15, 4.18], [3.93, 1.84, 4.99], [2.15, 3.74, 3.79], [11.02, 7.74, 0.51], [2.19, 1.71, 1.42], [10.38, 10.98, 1.23], [4.31, 3.52, 2.55], [4.15, 5.09, 5.92], [1.82, 4.39, 0.78], [1.27, 3.45, 6.35], [8.67, 9.07, 1.72], [0.76, 5.85, 4.86], [6.26, 4.84, 4.02], [6.58, 4.57, 1.26], [2.98, 10.55, 5.54], [1.03, 8.79, 5.73], [6.31, 7.63, 0.75], [1.79, 10.37, 0.52], [1.87, 1.18, 9.58], [2.12, 5.93, 7.22], [7.86, 9.07, 7.15], [7.66, 6.61, 8.41], [8.25, 0.68, 2.31], [3.87, 10.81, 8.36], [3.11, 1.87, 7.43], [8.22, 1.31, 7.76], [10.83, 1.93, 2.51], [10.61, 7.4, 8.75], [7.04, 10.77, 0.17], [8.42, 6.02, 10.79], [0.73, 0.61, 6.59], [4.43, 10.82, 11.11], [2.07, 9.19, 9.34], [8.0, 3.49, 6.02], [5.83, 5.27, 10.01], [8.49, 4.09, 8.68], [10.38, 10.32, 4.27], [1.66, 6.6, 10.06], [8.44, 3.38, 2.54], [5.82, 1.47, 6.78], [1.65, 6.55, 2.01], [5.3, 8.06, 9.19], [8.14, 6.47, 2.51], [8.01, 8.72, 4.16], [8.82, 3.32, 0.07], [5.94, 7.18, 5.97], [3.34, 6.1, 3.91], [1.62, 0.99, 3.79], [0.07, 2.32, 0.07], [10.74, 5.17, 10.18], [6.08, 9.86, 2.37], [8.97, 0.91, 10.59]], "Ta": [[3.04, 5.12, 2.19], [6.58, 7.12, 10.03], [1.07, 10.46, 5.08], [1.22, 2.09, 7.67], [8.85, 2.29, 9.24], [8.79, 10.01, 0.1], [2.23, 4.94, 5.38], [8.48, 5.03, 1.3], [7.03, 8.13, 2.44], [1.05, 5.4, 8.67], [3.23, 1.99, 3.29], [9.28, 5.78, 8.94], [5.69, 3.48, 10.92], [0.94, 0.23, 1.97], [7.58, 1.73, 5.85], [2.89, 10.8, 10.0], [6.82, 8.97, 5.76]], "Ti": [[8.68, 10.87, 3.88], [5.17, 6.09, 4.64], [5.71, 0.22, 1.34], [1.73, 2.72, 10.97], [6.39, 3.32, 2.89], [0.57, 5.9, 0.63]]}}, "density": {"method": "The volume that VASP's r²SCAN+rVV10 gave after the learned potential's quench.", "known_error": "It was 4% from the measured density (root mean square) in 45 oxide glasses and dense films.", "g_per_cm3": 6.69}, "thermal_conductivity": {"method": "Calculated by the harmonic theory of Allen and Feldman, in r²SCAN+rVV10 without spin, by our plane-wave PAW DFT code. That relaxed the cell's atoms again at its volume, to 0.003 eV/Å, and found its force constants by perturbation theory, at 500 eV and Γ. They were interpolated to 4×4×4 wavevectors, with the long-ranged forces of the Born charges. A mode's diffusivity sums its couplings to the others by the heat flux, and we gave that sum's delta function a Gaussian's standard deviation of 1.1 meV, which is four spacings of the lower half of the modes. The modes have Bose–Einstein statistics, and the structure is frozen at every temperature. Anharmonicity, the long free paths of sound waves, any electrons' heat and a film's interfaces are left out.", "known_error": "It usually reads low, and it failed its check on films. For about 55 bulk oxide glasses at room temperature, it gave a median 0.8 of the measured value, and 0.65 to 1.1 for eight in ten. About a quarter of those were measured as diffusivities, which we multiplied by our own heat capacities. For 19 oxide and nitride films the median was 0.8 too, but that range was 0.5 to 1.6, and it predicted the changes between one laboratory's films no better than assuming none. In–Zn and In–Ga–Zn oxides read 0.45 to 0.75, and no oxide of Hf or Zr could be checked. Other temperatures are nearly unchecked, and the cold values can be much lower still, as Si₃N₄'s was at 100 K.", "at_300_k_w_per_m_k": 0.671, "along_x_y_and_z_at_300_k_w_per_m_k": [0.71, 0.683, 0.622], "by_temperature_w_per_m_k": {"100 K": 0.34, "150 K": 0.465, "200 K": 0.556, "250 K": 0.623, "300 K": 0.671, "400 K": 0.734, "500 K": 0.77, "600 K": 0.792}}, "dielectric_response": {"method": "Perturbation theory in r²SCAN+rVV10 by our DFT code, on a shifted 2×2×2 mesh, with the ions' part from the harmonic modes at Γ. One soft mode can dominate that part in a cell.", "known_error": "These weren't themselves checked against measurements. In 356 oxide cells both constants were a median 2% above those of a method in VASP, whose static constant erred by about 25% against measured oxides. That one was 1.6 to 1.8 times too high for five of nine films with much La or Zr, and only 0.4 to 0.6 of the four highest measured constants, those of Nb₂O₅, SrTa₂O₆, LaLuO₃ and a bismuth borate.", "electronic_dielectric_constant": 4.41, "static_dielectric_constant": 23.8, "mean_born_charges_e": {"Ba": 2.92, "Nb": 5.9, "O": -2.49, "Ta": 6.06, "Ti": 5.15}}, "run_times": ["r²SCAN+rVV10 relaxation, perturbation theory with a field and Allen–Feldman sums in our DFT code (100 atoms): 583 s on 16 vCPUs (AMD EPYC)."]}